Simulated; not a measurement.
{"formula": "MgCd7Te8", "space_group": "F-43m", "property": "point defect", "of": {"defect": "In on Cd's site", "site": ["Cd", "4b", 0.5, 0.5, 0.5]}, "method": {"name": "HSE06 supercell at one k-point, with the atoms held where r²SCAN+rVV10 left them after a search in PBEsol, and corrected for its size", "program": "VASP 6.6.1, with our DFT code for the band gap and the permittivities, and pydefect 0.10.1 for the correction", "known_error": "Twenty donors' levels were 0.13 eV from measured ones on average, but the eight deeper than 0.1 eV were 0.3 off and the worst 1.2."}, "notes": ["A DX centre isn't ruled out, since the search has missed that deep state of charge −1 in other such donors. Only the nearest neighbours are listed, so longer bonds may be left out.", "A shallow level's depth isn't the hybrid's own, since the model takes its mass and permittivity from the study in r²SCAN.", "The remaining notes are on the crystal's structure and ground state.", "The gap in r²SCAN+rVV10 is typically 20 to 30% too narrow, by our tests.", "With spin–orbit coupling a gap in r²SCAN+rVV10 is usually too narrow, so it needn't be nearer the real one than the gap without."], "caution": "Some of these results are doubtful; see the notes after them.", "structure": {"cell": {"a": 13.013}, "sites": [["Mg", "4a", 0, 0, 0], ["Cd", "4b", 0.5, 0.5, 0.5], ["Cd", "24g", 0.0007, 0.25, 0.25], ["Te", "16e", 0.1236, 0.1236, 0.1236], ["Te", "16e", 0.625, 0.625, 0.625]], "relaxed_in": "r²SCAN+rVV10", "starting_structure": "an ordered model of a disordered alloy, made by putting other elements into a structure from the Materials Project or the Crystallography Open Database and relaxing it with the learned potential PET-OMat"}, "values": {"host_band_gap_eV": 1.76, "stable_charges": [1, 0], "transition_levels": [{"charges": "+1/0", "above_valence_band_eV": 1.74, "below_conduction_band_eV": 0.02, "kind": "shallow donor"}]}, "ground_state": {"method": "r²SCAN+rVV10", "program": "our DFT code", "energy_above_hull_meV_per_atom": 1, "magnetic_order": "none"}, "notes_on_the_results": {"notes": ["Charges from +1 to −1 were calculated, in a supercell of 64 atoms whose images lie 13.0 Å apart. There, at one mean-value k-point, away from Γ, VASP relaxed twelve defect structures with PBEsol, and then, with r²SCAN+rVV10, the best at each charge that the defect held. A relaxation stops, often at its first step in the second functional, once it is predicted to gain under 4 meV more in the first or 8 meV in the second, and that gain is counted. One that runs out of steps may have up to 50 meV left. The size correction (after Kumagai and Oba) uses a static permittivity of 9.9. Of two sites it is on the one that is lowest at a charge of +1, by 0.02 eV in PBEsol. Its other charges were started only there, and on another site its levels may differ.", "VASP then ran HSE06 on three of the defect's structures and on the perfect cell, with the atoms held. Those are the states that were stable in r²SCAN or might become so, and the hybrid hasn't tested any other charge. The valence-band top is the perfect cell's highest level, moved by r²SCAN's step from its k-point to the true top, and the gap of 1.8 eV is HSE06's by our DFT code. These values leave out spin–orbit coupling, which narrows the ground state's gap by 0.26 eV.", "As the Fermi level rises through the gap, the defect's charge goes from +1 to 0. (+1/0) is shallow: no deeper state of its electron was found, and a hydrogen-like model with a calculated band mass of 0.12 free-electron masses binds it by roughly 0.017 eV. No negative state was found to be stable in the gap (though the crossing (+1/−1) lies only 0.15 eV inside the conduction band).", "Counting from the valence-band top, the study from r²SCAN+rVV10's energies, in the same gap, has (+1/0) shallow, about 0.017 eV from the conduction-band bottom by a hydrogen-like model.", "At a charge of +1, it has 4 Te at 2.80 Å, where Cd had 4 Te at 2.82 Å.", "The remaining notes are on the crystal's structure and ground state.", "The ground state's band edges weren't searched for again with spin–orbit coupling, so its gap with that may be too wide."]}, "run_times": {"this_property": ["Our DFT code, r²SCAN single point, 2 runs (16 atoms): 9 s (16 k-points) and 15 s (4×4×4 k-mesh) on 4 vCPUs (AMD EPYC).", "Our DFT code, r²SCAN single point with band energies, 3 runs (16 atoms): from 10 s (16 k-points, bands at 2 k-points) to 31 s (16 k-points, bands at 22 k-points) on 4 vCPUs, summing to 62 s.", "Our DFT code, HSE06 single point (16 atoms, 3×3×3 k-mesh): 90 s on 16 vCPUs (AMD EPYC).", "Our DFT code, r²SCAN DFPT Γ-point phonons, permittivity and Born charges with their ground state (16 atoms, 4×4×4 k-mesh, 4×4×4 k-mesh for the density and further k-points of its own for the field's response): 2.1 min on 16 vCPUs (AMD EPYC).", "pydefect, finite-size charge corrections, 13 runs: 2 to 3 s each on 4 vCPUs (AMD EPYC), summing to 31 s.", "Its runs, timed or not, include those on the perfect crystal, and the semilocal search for the defect's structures."]}}